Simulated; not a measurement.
{"formula": "HfBi2", "space_group": "Pnnm", "property": "relaxed structure and formation energy", "method": {"name": "r²SCAN+rVV10", "program": "dft", "known_error": "On compounds with a large volume per atom in our tests, it missed measured formation enthalpies by 0.06 eV per atom and volumes by 1.7% on average. Its competing phases and elements may have used one too. Put on one zero, their energies agreed within 0.13 meV per atom in nine of ten, but about one magnetic run in fifty ended in another state."}, "notes": ["A learned potential took the relaxation's first steps, and DFT finished it. No distortion of lower symmetry was looked for, except any that an order of spins or orbitals brings, so the crystal may be unstable against one.", "The hull is built from a list of measured and predicted phases of these elements, in the same method. Most of those were relaxed by a learned potential and then loosely by DFT, which in a few left the potential's cell as it was.", "In our tests the cohesive energies of 22 transition metals missed by 0.4 eV per atom on average, and a compound carries its elements' errors in proportion.", "Without spin–orbit coupling, which lowers free atoms of Tl, Pb, Bi and Po, the cohesive energy is too high.", "The states at the Fermi level are averaged over about 0.1 eV.", "A label such as Hf1 counts that element's sites, in the structure's order.", "The formation energy is relative to hcp Hf and rhombohedral Bi.", "A real form can lie above another if it is made at high pressure or temperature. DFT can also misrank two forms, as r²SCAN puts rutile above anatase, and hcp Co above bcc."], "values": {"formation_energy_eV_per_atom": -0.198, "energy_above_hull_meV_per_atom": 13, "cohesive_energy_eV_per_atom": 4.12, "band_gap_eV": 0.0, "states_at_fermi_level_per_eV_per_atom": 0.22, "unenhanced_sommerfeld_coefficient_mJ_per_K2_per_mol_of_atoms": 0.52, "density_g_per_cm3": 12.48, "volume_Å3_per_atom": 26.45, "magnetic_order": "none", "formation_energy_with_spin_orbit_eV_per_atom": -0.175, "band_gap_with_spin_orbit_eV": 0.0, "states_at_fermi_level_with_spin_orbit_per_eV_per_atom": 0.27, "dimensions_of_bonding": 3, "is_polar": false, "nearest_neighbours_Å": {"Hf–Bi": 3.03}, "neighbours": {"Hf1": "9 Bi (8 at 3.03 to 3.14 and 1 at 3.67 Å)", "Hf2": "8 Bi (5 at 3.06, 2 at 3.12 and 1 at 3.19 Å) and 1 Hf at 3.30 Å", "Bi1": "3 Hf (2 at 3.06 and 1 at 3.14 Å) and 3 Bi (1 at 3.09 and 2 at 3.20 Å)", "Bi2": "4 Hf (2 at 3.04, 1 at 3.05 and 1 at 3.19 Å) and 4 Bi (2 at 3.20 and 2 at 3.28 Å)", "Bi3": "4 Hf (1 at 3.06, 2 at 3.08 and 1 at 3.67 Å) and 2 Bi at 3.28 Å", "Bi4": "6 Hf (2 at 3.03, 2 at 3.06 and 2 at 3.12 Å) and 1 Bi at 3.35 Å"}, "lowest_mixture_of_other_formulas": [{"formula": "Hf8Bi9", "space_group": "P4/nmm", "share_of_atoms": 0.708, "formation_energy_eV_per_atom": -0.273, "structure_is_by_analogy": true}, {"formula": "Bi", "share_of_atoms": 0.292}], "energy_above_that_mixture_meV_per_atom": -5}, "structure": {"cell": {"a": 10.198, "b": 15.56, "c": 4.001}, "sites": [["Hf", "4g", 0.022, 0.2463, 0], ["Hf", "4g", 0.1616, 0.5054, 0], ["Bi", "4g", 0.1246, 0.0563, 0], ["Bi", "4g", 0.2651, 0.6992, 0], ["Bi", "4g", 0.3452, 0.3496, 0], ["Bi", "4g", 0.4859, 0.8928, 0]], "relaxed_in": "r²SCAN+rVV10", "before_relaxation": {"source": "a calculated one from the Materials Project", "space_group": "Pnnm", "cell": {"a": 10.233, "b": 15.634, "c": 4.025}, "sites": [["Hf", "4g", 0.0223, 0.2461, 0], ["Hf", "4g", 0.1611, 0.5052, 0], ["Bi", "4g", 0.125, 0.0565, 0], ["Bi", "4g", 0.2648, 0.6997, 0], ["Bi", "4g", 0.346, 0.3497, 0], ["Bi", "4g", 0.4859, 0.8928, 0]]}}, "notes_on_the_results": {"notes": ["The values with spin–orbit coupling rest on a further run, with no atom moved. All the others leave it out. In our tests on four compounds of Pb, formation energies lay 0.12 eV per atom below measured enthalpies on average without the coupling, and 0.03 below with it. The coupling's change in the states at the Fermi level is only rough, above all near a band's edge, since its tetrahedra aren't corrected for the bands' curvature.", "The crystal lies 13 meV per atom above another structure of this formula, one from Alexandria in space group I4/mcm. That structure has a formation energy of −0.211 eV per atom and 25.9 Å³ per atom, and is listed with 6 atoms in its primitive cell. On its own mesh of k-points, that structure's gap is zero in r²SCAN+rVV10.", "The relaxed crystal is itself among the listed phases, one from the Materials Project, and the Materials Project or the COD lists a sample in its space group.", "No lower state came from starting with parallel spins."]}, "run_times": {"relaxation_and_ground_state": ["The learned potential PET-MAD, first guess at the structure, which DFT may not use (24 atoms): 12 s on 4 vCPUs (AMD EPYC).", "r²SCAN+rVV10 single point, 5 runs (24 atoms): from 15 s (60 k-points, light settings) to 36 s (168 k-points) on 16 vCPUs (AMD EPYC), summing to 2.3 min.", "r²SCAN+rVV10 relaxation (24 atoms, 60 k-points, 6 steps): 37 s on 16 vCPUs (AMD EPYC).", "r²SCAN+rVV10 single point with band energies (24 atoms, 72 k-points, bands at 102 k-points): 64 s on 16 vCPUs (AMD EPYC).", "r²SCAN+rVV10 single point with density of states (24 atoms, 32 k-points, 256-point k-mesh for the density of states): 41 s on 16 vCPUs (AMD EPYC).", "r²SCAN+rVV10+SOC single point with density of states (24 atoms, 32 k-points, 256-point k-mesh for the density of states): 2.3 min on 16 vCPUs (AMD EPYC).", "Together these used 1.9 vCPU-hours."]}}